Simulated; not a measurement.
{"formula": "MnAmS3", "space_group": "Pnma", "property": "orbital make-up of the electronic states", "method": {"name": "r²SCAN, with Löwdin's projections of the states", "program": "our DFT code", "known_error": "In our tests on 61 crystals, our DFT code and VASP agreed within 0.05 eV on a centre and 1 point on a share nine times in ten, but another choice of orbitals often changes a share by 10 to 60% of itself, and typically moves a centre by 0.1 eV, or by 0.3 for an early metal's d and 0.7 for a metal's p."}, "notes": ["Our DFT code projects the states on free atoms' orbitals, made orthogonal by Löwdin's method, and our own script averages over energy, so counts and shares are approximate.", "A shell's centre is the mean energy of the middle 80% of its filled states, over all its element's atoms, and its marks are the means around their 10% and 90% points. Its count includes its share of the bonds, so a formally empty shell has one too.", "Energies are from the Fermi level, and states are counted down to −12 eV, or −17 for Am 6d and S 3p. A shell may have gaps between its marks, so its centre is a mean and needn't be a level. Weight in a distant band can pull a mark far out, and the centre too.", "In reality the 5f states of Am are much changed by spin–orbit coupling and by correlation, which are left out, so their figures are only a rough guide.", "Densities of states are of both spins, and are converged to about 5%, except beside narrow peaks and in dips. Those at the Fermi level are averaged over about 0.1 eV, so beside a steep edge they take in its tail.", "The rest of the states lies in shells that aren't named, such as most elements' outer s, or in no orbital, as between the atoms. Most metals' empty p shells aren't projected on, so their neighbours' counts and shares take in part of that weight.", "The d shell of Am is wide enough to take in part of the neighbours' states, so its weight in the filled states and at the Fermi level can be too high.", "The remaining notes are on the crystal's structure and ground state.", "Nearly all the compounds of Am from which the hull is built are copies of like elements' compounds, so a missing competing phase is likelier than usual.", "A partly filled 5f shell has several states in r²SCAN, and a calculation can end in one that is up to 0.1 eV per atom above the lowest, with another gap and another ranking of the magnetic orders. In our tests against measurement, r²SCAN bound trivalent americium too weakly, by about 0.8 eV for each Am atom, and tetravalent by 0.4. So it can make americium divalent where it really isn't.", "The ground state's moments on americium are the spins alone, without the orbital moments that spin–orbit coupling brings. In trivalent americium, the usual kind, the orbital moment cancels the spin, so americium may really have no moment.", "r²SCAN puts the filled 5f levels of americium too high and the empty ones too low, which can close a gap, and then makes its magnetic order unreliable.", "Without a U, r²SCAN can turn an insulating sulfide or selenide with moments into a metal, as r²SCAN did GaV₄S₈ in our tests, though most such metals had no gap in HSE06 either.", "r²SCAN can give a metal moments that are too large, or that the real one lacks, and can choose the wrong order."], "caution": "The crystal's structure or ground state is in some doubt; see the notes after the results.", "structure": {"cell": {"a": 7.704, "b": 3.758, "c": 13.18}, "sites": [["Mn", "4c", 0.1617, 0.25, 0.0549], ["Am", "4c", 0.405, 0.25, 0.8284], ["S", "4c", 0.0206, 0.25, 0.8914], ["S", "4c", 0.1553, 0.25, 0.4954], ["S", "4c", 0.3076, 0.25, 0.2117]], "relaxed_in": "r²SCAN", "starting_structure": "a guess, made by putting other elements into another crystal's structure, with its cell estimated from like compounds, by learned potentials and a fit to DFT's volumes"}, "values": {"filled_shells": {"Mn 3d": {"electrons_per_atom": 5.2, "centre_eV": -3.68, "lower_mark_eV": -5.2, "upper_mark_eV": -1.8}, "Am 6d": {"electrons_per_atom": 1.9, "centre_eV": null, "lower_mark_eV": null, "upper_mark_eV": -1.5}, "Am 5f": {"electrons_per_atom": 6.5, "centre_eV": -0.6, "lower_mark_eV": -1.5, "upper_mark_eV": -0.2}, "S 3p": {"electrons_per_atom": 4.6, "centre_eV": -3.37, "lower_mark_eV": -5.4, "upper_mark_eV": -1.4}}, "states_at_the_fermi_level_per_eV_per_atom": 0.51, "mean_states_per_eV_per_atom_in_ranges_from_the_fermi_level": {"−1.5 to 0 eV": 1.06, "−0.3 to 0 eV": 0.85, "0 to 0.3 eV": 0.48, "0 to 1.5 eV": 0.41}, "shares_at_the_fermi_level_percent": {"Am 5f": 52, "S 3p": 30, "Mn 3d": 10, "Am 6d": 4, "the rest": 3}, "states_at_the_fermi_level_per_eV_per_atom_of_its_element": {"Mn 3d": 0.26, "Am 6d": 0.11, "Am 5f": 1.32, "S 3p": 0.25}}, "ground_state": {"method": "r²SCAN", "program": "our DFT code", "energy_above_hull_meV_per_atom": 9, "magnetic_order": "ferromagnetic"}, "notes_on_the_results": {"notes": ["Part of Am 6d lies far down, among the s bands, which pull its lower mark down to −13.2 eV, and can pull its centre too, which comes out at −5.74 eV, so neither is given as a value.", "Within 1.5 eV of the Fermi level the density of states, per eV and atom and averaged over about 0.1 eV, is highest (2.32) at −0.60 eV. It stays above half of that from −0.78 to −0.23 eV. Within 1.5 eV of the Fermi level it is lowest (0.17) at +1.05 eV.", "The remaining notes are on the crystal's structure and ground state.", "Spin–orbit coupling takes the ground state's density of states at the Fermi level from 0.51 to 0.68 per eV per atom. So large a change may come from a sharp peak, and is then unreliable."]}, "run_times": {"this_property": ["Our DFT code, r²SCAN single point with density of states (20 atoms, 150 k-points, 810-point k-mesh for the density of states, spin-polarised): 4.0 min on 16 vCPUs (Intel Xeon)."]}}